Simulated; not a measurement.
{"formula": "CaZrO3", "space_group": "Pm-3m", "property": "the cohesive energy, and the share of it that comes from correlation", "method": {"name": "AFQMC on cohesion, starting from the crystal as relaxed in r²SCAN", "program": "Our DFT code; VASP 6.6.1", "as_run": ["Our DFT code calculated the energy by auxiliary-field quantum Monte Carlo (AFQMC) for the structure that r²SCAN relaxed, in a supercell of 10 atoms at one k-point, with a basis made from PBEsol's orbitals. VASP carried it to the infinite crystal by the random-phase approximation (RPA) on Hartree–Fock orbitals."], "by_quantity": ["cohesive energy: AFQMC"], "in_general": "Auxiliary-field quantum Monte Carlo (AFQMC), without a constraint, in a supercell of up to 168 electrons, carried to the infinite crystal by Hartree–Fock and the random-phase approximation (RPA). It leaves out vibrations and spin–orbit coupling. Our DFT code does the random walk, with harder atomic datasets than a ground state's, at their own cutoff. VASP gives Hartree–Fock and the RPA. Our own scripts choose the supercells, extrapolate in the basis and the k-mesh, and add the parts.", "caveats": ["The error is judged from tests against measurements, the walk's noise and the supercell's shape."]}, "notes": ["Our DFT code calculated the energy by auxiliary-field quantum Monte Carlo (AFQMC) for the structure that r²SCAN relaxed, in a supercell of 10 atoms at one k-point, with a basis made from PBEsol's orbitals. VASP carried it to the infinite crystal by the random-phase approximation (RPA) on Hartree–Fock orbitals.", "All of these leave out spin–orbit coupling, which lowers a free atom of Zr. That would make a measured cohesive energy lower by up to 0.02 eV per atom, which the error doesn't include.", "The error is judged from tests against measurements, the walk's noise and the supercell's shape. Much of it cancels between two forms of one formula, whose corrections have differed by about 0.02 eV per atom in our runs. The walk had 195 orbitals, and was carried to a complete basis by walking with more for each electron in a cell of 5 atoms."], "caution": "Some of these results are doubtful; see the notes after them.", "values": {"cohesive_energy_by_AFQMC_in_eV_per_atom": 6.68, "correction_by_AFQMC_to_the_cohesive_energy_in_eV_per_atom": 0.02, "share_of_the_cohesive_energy_that_comes_from_correlation_in_%": 32}, "structure": {"cell": {"a": 4.112}, "sites": [["Ca", "1a", 0, 0, 0], ["Zr", "1b", 0.5, 0.5, 0.5], ["O", "3c", 0, 0.5, 0.5]], "relaxed_in": "r²SCAN", "starting_structure": "a calculated one from the Materials Project"}, "notes_on_the_results": {"notes": ["Cohesive energy by AFQMC: 6.68 ± 0.08 eV per atom, from free atoms that are calculated in the same way, without zero-point motion.", "r²SCAN itself gives 6.66 eV per atom, so the correction by AFQMC is 0.02 ± 0.08.", "That correction is no more than its error, so it doesn't settle whether the two methods disagree.", "On the same structure, Hartree–Fock gives 4.56 eV per atom, and with the RPA's correlation on its orbitals it gives 6.23. The walk adds 0.45 to that, since the RPA overstates the free atoms' correlation more than the crystal's. So correlation gives 32 ± 1% of the cohesive energy.", "In the walk of a free atom of Zr, our DFT code warned that another state lies near, and the error allows 0.3 eV for each such atom."], "on_the_method": {"caveats": ["At room temperature the crystal is orthorhombic, so a measurement may be of that form and not of this one."], "uncertainty_of_the_calculation": {"cohesive energy": "0.08 eV per atom"}}}, "run_times": {"this_calculation": ["Our DFT code, PBEsol ground state (5 atoms, 3×3×3 k-mesh): 3 s on 4 vCPUs (Intel Xeon).", "Our DFT code, free-projection AFQMC energy with its PBEsol orbitals, 2 runs (1 k-point): 4.5 min (10 atoms, 60 correlated electrons, 195 orbitals, statistical error of 1.0 meV per atom) and 17 min (5 atoms, 30 correlated electrons, 345 orbitals, statistical error of 1.3 meV per atom) on 32 vCPUs (AMD EPYC).", "Our DFT code, free-projection AFQMC energy with its PBEsol orbitals, 2 runs (5 atoms, 1 k-point, 30 correlated electrons): 91 s (98 orbitals, statistical error of 1.0 meV per atom) and 6.3 min (180 orbitals, statistical error of 1.2 meV per atom) on 16 vCPUs (AMD EPYC)."]}}